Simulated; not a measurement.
{"formula": "Cs3Cu2I5", "space_group": "Pnma", "property": "relaxed structure and ground state", "method": {"name": "PBEsol", "program": "VASP 6.6.1", "in_general": "The crystal is relaxed with density functional theory in VASP, a plane-wave PAW code, using PBEsol, a GGA functional, with spin. DFT starts from a learned potential's guess (PET-MAD or PET-OMat) where that lies near the starting structure, and from the starting structure too where the guess goes far. A few collinear magnetic orders are tried wherever a moment survives, and the relaxation keeps the starting symmetry unless such an order lowers it. All this is at 0 K, for perfectly ordered crystals, without zero-point energy, spin–orbit coupling, a Hubbard U or long-range dispersion forces. VASP gives the energies, forces and stresses, and our own optimiser moves the atoms and the cell, with the stress corrected for the finite cutoff.", "caveats": ["Spin–orbit coupling, which is left out, may narrow this gap. In our tests on 207 iodides, pooled over methods from PBE and r²SCAN to hybrids and G₀W₀, it took 0.2 eV off the gap in the median, and up to 0.5."]}, "values": {"volume_Å3_per_atom": 40.97, "density_g_per_cm3": 4.7, "formation_energy_eV_per_atom": -0.996, "band_gap_eV": 2.46, "least_direct_gap_eV": 2.46, "magnetic_order": "none"}, "structure": {"cell": {"a": 10.054, "b": 11.531, "c": 14.135}, "sites": [["Cs", "4c", 0.0878, 0.25, 0.0484], ["Cs", "8d", 0.0539, 0.512, 0.3237], ["Cu", "4c", 0.2116, 0.25, 0.4516], ["Cu", "4c", 0.2312, 0.25, 0.6236], ["I", "4c", 0.1588, 0.25, 0.7916], ["I", "4c", 0.2953, 0.25, 0.283], ["I", "4c", 0.4624, 0.25, 0.0113], ["I", "8d", 0.1952, 0.5605, 0.0472]], "relaxed_in": "PBEsol", "starting_structure": "a measured one from the Crystallography Open Database", "before_relaxation": {"space_group": "Pnma", "cell": {"a": 10.174, "b": 11.653, "c": 14.362}, "sites": [["Cs", "4c", 0.0948, 0.25, 0.0506], ["Cs", "8d", 0.0524, 0.5103, 0.3217], ["Cu", "4c", 0.2125, 0.25, 0.4527], ["Cu", "4c", 0.2409, 0.25, 0.6299], ["I", "4c", 0.1574, 0.25, 0.7931], ["I", "4c", 0.3012, 0.25, 0.2837], ["I", "4c", 0.4682, 0.25, 0.0108], ["I", "8d", 0.1918, 0.5609, 0.0516]]}}, "measured": ["Measured at an unlisted temperature: a = 10.174 Å, b = 11.653 Å and c = 14.362 Å (Jiang et al., RSC Advances, 2023; COD 7246300). The relaxed volume is 3.8% smaller. In the measured cell, the relaxed fractional coordinates put every atom within 0.14 Å of its measured place. One Cu atom's nearest Cu in the measured crystal lies at 2.56 Å, and in the relaxed one those two lie 2.44 Å apart. Either the calculation or the measurement may be at fault, since published coordinates are often much less sure than the cell."], "notes_on_the_results": {"notes": ["Relaxed Cs₃Cu₂I₅: space group Pnma, 40 atoms in the primitive cell, 40.97 Å³ per atom, 4.70 g/cm³", "Neighbours: Cs1 has 8 I at 3.70 to 3.92 Å and 1 Cu at 3.78 Å [CsI₈ triangular dodecahedron]. Cs2 has 9 I at 3.82 to 4.26 Å and 2 Cu at 3.86 and 4.04 Å. Cu1 has 1 Cu at 2.44 Å and 4 I (1 at 2.53, 1 at 2.56 and 2 at 2.73 Å) [CuI₄ tetrahedron, angles 104 to 121°]. Cu2 has 1 Cu at 2.44 Å and 4 I (1 at 2.48, 2 at 2.55 and 1 at 3.31 Å) [CuI₄, with angles of 90, 108, 118 and 119°]. I1 has 1 Cu at 2.48 Å and 5 Cs (1 at 3.70, 2 at 3.84 and 2 at 4.01 Å). I2 has 1 Cu at 2.53 Å and 6 Cs (1 at 3.79, 3 at 3.92 and 2 at 4.26 Å). I3 has 2 Cu at 2.56 and 3.31 Å (47° apart) and 5 Cs (1 at 3.80, 2 at 3.82 and 2 at 3.93 Å). I4 has 2 Cu at 2.55 and 2.73 Å (55° apart) and 5 Cs at 3.74 to 4.20 Å.", "Formation energy: −0.996 eV per atom, from bcc Cs (space group Im-3m), fcc Cu (space group Fm-3m) and solid I₂ (space group Cmce).", "Magnetism: no moments survive from a start with parallel spins.", "Band gap (PBEsol): 2.46 eV, direct, at Γ. Spin–orbit coupling, which is left out, may narrow this gap. In our tests on 207 iodides, pooled over methods from PBE and r²SCAN to hybrids and G₀W₀, it took 0.2 eV off the gap in the median, and up to 0.5."]}, "run_times": {"this_calculation": ["The learned potential PET-MAD, first guess at the structure, which DFT may not use (40 atoms): 18 s on 4 vCPUs (AMD EPYC).", "VASP, PBEsol single point (40 atoms, 4 k-points, spin-polarised, light settings): 11 min on 32 vCPUs (AMD EPYC).", "The learned potential PET-OMat, finite-difference Hessian to precondition DFT's relaxation, 2 runs (40 atoms): 12 to 16 s each on 4 vCPUs.", "VASP, PBEsol relaxation, 2 runs (40 atoms): 41 min (3×3×3 k-mesh, 3 steps) and 45 min (4 k-points, 9 steps) on 32 vCPUs.", "VASP, PBEsol single point with band energies (40 atoms, 8 k-points, bands at 47 k-points): 33 min on 32 vCPUs (AMD EPYC).", "Together these used 69 vCPU-hours."]}}